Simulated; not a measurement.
{"formula": "RbAgHfTe3", "space_group": "P2_1/m", "property": "infrared spectrum", "method": {"name": "r²SCAN+rVV10, from the harmonic vibrations at Γ and the Born charges, with the response to a field in r²SCAN", "program": "dft", "known_error": "In our tests of r²SCAN on 200 measured infrared and Raman lines of 41 crystals, half of the frequencies were within 1.6% and nine in ten within 7%, soft ones worst, but no intensity was compared with a measurement."}, "notes": ["By symmetry, the optical modes are 12Ag + 6Bg, seen in Raman spectra alone; and 5Au + 10Bu, seen in infrared spectra alone.", "Only a few kinds of bond are examined in naming a mode's motion, so it may also stretch others.", "The lines are at their harmonic, transverse frequencies. Stability away from Γ wasn't calculated. Intensities are areas, averaged over directions and for a mole of the formula as it's written. A relative one has the largest as 100, and is null where symmetry forbids the line. Brackets give the direction of the field that is absorbed. Only the main shares of the kinetic energy are given.", "The values leave out spin–orbit coupling.", "The remaining notes are on the crystal's structure and ground state.", "r²SCAN+rVV10 puts Cu's and Ag's filled d levels too high, so such a compound's gap is typically 0.6 to 1.1 eV too narrow, and can close.", "With spin–orbit coupling a gap in r²SCAN+rVV10 is usually too narrow, so it needn't be nearer the real one than the gap without."], "values": {"infrared_active_lines": 15, "strongest_line_cm-1": 96, "its_intensity_km_per_mol": 428, "total_intensity_km_per_mol": 926, "highest_polar_longitudinal_frequency_cm-1": 184, "lines": [{"frequency_cm-1": 36, "symmetry": "Ag", "relative_intensity": null, "raman_active": true, "kinetic_energy": "Te 41%, Hf 30%, Rb 20%"}, {"frequency_cm-1": 41, "symmetry": "Bg", "relative_intensity": null, "raman_active": true, "kinetic_energy": "Hf 58%, Te 34%"}, {"frequency_cm-1": 41, "symmetry": "Au (∥ b)", "relative_intensity": 0, "raman_active": false, "kinetic_energy": "Ag 49%, Te 34%, Hf 16%"}, {"frequency_cm-1": 41, "symmetry": "Bu (⊥ b)", "relative_intensity": 0, "raman_active": false, "kinetic_energy": "Te 50%, Ag 32%"}, {"frequency_cm-1": 51, "symmetry": "Bg", "relative_intensity": null, "raman_active": true, "kinetic_energy": "Te 48%, Ag 38%"}, {"frequency_cm-1": 54, "symmetry": "Ag", "relative_intensity": null, "raman_active": true, "kinetic_energy": "Te 45%, Rb 28%, Ag 18%"}, {"frequency_cm-1": 61, "symmetry": "Ag", "relative_intensity": null, "raman_active": true, "kinetic_energy": "Rb 48%, Te 30%"}, {"frequency_cm-1": 61, "symmetry": "Bu (⊥ b)", "relative_intensity": 2, "raman_active": false, "kinetic_energy": "Rb 44%, Ag 36%, Te 19%"}, {"frequency_cm-1": 67, "symmetry": "Bu (⊥ b)", "relative_intensity": 0, "raman_active": false, "kinetic_energy": "Rb 40%, Te 25%, Hf 21%"}, {"frequency_cm-1": 72, "symmetry": "Au (∥ b)", "relative_intensity": 9, "raman_active": false, "kinetic_energy": "Rb 73%, Hf 24%"}, {"frequency_cm-1": 73, "symmetry": "Bg", "relative_intensity": null, "raman_active": true, "kinetic_energy": "Rb 69%, Hf 16%"}, {"frequency_cm-1": 77, "symmetry": "Ag", "relative_intensity": null, "raman_active": true, "kinetic_energy": "Rb 44%, Te 24%, Hf 17%"}, {"frequency_cm-1": 84, "symmetry": "Ag", "relative_intensity": null, "raman_active": true, "kinetic_energy": "Ag 87%", "motion": "stretches Ag–Te"}, {"frequency_cm-1": 91, "symmetry": "Bu (⊥ b)", "relative_intensity": 10, "raman_active": false, "kinetic_energy": "Rb 76%"}, {"frequency_cm-1": 96, "symmetry": "Au (∥ b)", "relative_intensity": 100, "raman_active": false, "kinetic_energy": "Te 53%, Hf 33%", "motion": "stretches Hf–Te"}, {"frequency_cm-1": 98, "symmetry": "Ag", "relative_intensity": null, "raman_active": true, "kinetic_energy": "Rb 50%, Hf 28%, Te 20%"}, {"frequency_cm-1": 100, "symmetry": "Bg", "relative_intensity": null, "raman_active": true, "kinetic_energy": "Te 73%, Hf 21%", "motion": "stretches Hf–Te"}, {"frequency_cm-1": 103, "symmetry": "Au (∥ b)", "relative_intensity": 15, "raman_active": false, "kinetic_energy": "Te 68%, Ag 26%", "motion": "stretches Ag–Te"}, {"frequency_cm-1": 104, "symmetry": "Au (∥ b)", "relative_intensity": 3, "raman_active": false, "kinetic_energy": "Te 93%", "motion": "stretches Hf–Te"}, {"frequency_cm-1": 110, "symmetry": "Bg", "relative_intensity": null, "raman_active": true, "kinetic_energy": "Te 92%", "motion": "stretches Hf–Te"}, {"frequency_cm-1": 113, "symmetry": "Ag", "relative_intensity": null, "raman_active": true, "kinetic_energy": "Te 96%", "motion": "stretches Ag–Te"}, {"frequency_cm-1": 115, "symmetry": "Bu (⊥ b)", "relative_intensity": 22, "raman_active": false, "kinetic_energy": "Te 67%, Ag 15%"}, {"frequency_cm-1": 119, "symmetry": "Bu (⊥ b)", "relative_intensity": 6, "raman_active": false, "kinetic_energy": "Te 80%"}, {"frequency_cm-1": 119, "symmetry": "Ag", "relative_intensity": null, "raman_active": true, "kinetic_energy": "Te 74%, Ag 21%"}, {"frequency_cm-1": 120, "symmetry": "Bg", "relative_intensity": null, "raman_active": true, "kinetic_energy": "Ag 50%, Te 48%", "motion": "stretches Ag–Te"}, {"frequency_cm-1": 123, "symmetry": "Bu (⊥ b)", "relative_intensity": 4, "raman_active": false, "kinetic_energy": "Te 53%, Ag 41%", "motion": "stretches Ag–Te"}, {"frequency_cm-1": 134, "symmetry": "Ag", "relative_intensity": null, "raman_active": true, "kinetic_energy": "Te 78%"}, {"frequency_cm-1": 143, "symmetry": "Ag", "relative_intensity": null, "raman_active": true, "kinetic_energy": "Te 77%, Hf 16%", "motion": "stretches Hf–Te"}, {"frequency_cm-1": 147, "symmetry": "Bu (⊥ b)", "relative_intensity": 11, "raman_active": false, "kinetic_energy": "Te 81%", "motion": "stretches Hf–Te"}, {"frequency_cm-1": 149, "symmetry": "Bu (⊥ b)", "relative_intensity": 16, "raman_active": false, "kinetic_energy": "Te 69%, Hf 29%", "motion": "stretches Hf–Te"}, {"frequency_cm-1": 156, "symmetry": "Ag", "relative_intensity": null, "raman_active": true, "kinetic_energy": "Te 55%, Hf 33%", "motion": "stretches Hf–Te"}, {"frequency_cm-1": 166, "symmetry": "Ag", "relative_intensity": null, "raman_active": true, "kinetic_energy": "Te 55%, Hf 40%", "motion": "stretches Hf–Te"}, {"frequency_cm-1": 174, "symmetry": "Bu (⊥ b)", "relative_intensity": 16, "raman_active": false, "kinetic_energy": "Hf 49%, Te 45%", "motion": "stretches Hf–Te"}]}, "structure": {"cell": {"a": 8.935, "b": 4.213, "c": 10.881, "beta": 111.42}, "sites": [["Rb", "2e", 0.2425, 0.25, 0.2095], ["Ag", "2e", 0.4283, 0.25, 0.9002], ["Hf", "2e", 0.8052, 0.25, 0.3348], ["Te", "2e", 0.4047, 0.25, 0.6381], ["Te", "2e", 0.7666, 0.25, 0.0657], ["Te", "2e", 0.9522, 0.25, 0.6263]], "relaxed_in": "r²SCAN+rVV10", "starting_structure": "a measured one from the Crystallography Open Database"}, "ground_state": {"method": "r²SCAN+rVV10", "program": "dft", "energy_above_hull_meV_per_atom": 0, "magnetic_order": "none"}, "notes_on_the_results": {"notes": ["The Born charges, as means over directions and each element's atoms, are 1.40 for Rb, 0.55 for Ag, 4.58 for Hf and −2.18 for Te. A line's dipole needn't follow from the mean Born charges, since their principal values run from 1.03 to 1.93 for Rb, from 0.21 to 0.80 for Ag, from 1.63 to 7.33 for Hf and from −3.91 to −1.04 for Te."]}, "run_times": {"this_property": ["r²SCAN+rVV10 finite-difference Γ-point phonons with their ground state (12 atoms, 120 k-points): 5.3 min on 16 vCPUs (AMD EPYC).", "r²SCAN DFPT permittivity and Born charges with their ground state (12 atoms, 120 k-points, further k-points of its own for the field's response): 3.0 min on 16 vCPUs (AMD EPYC).", "Together these used 2.2 vCPU-hours."]}}